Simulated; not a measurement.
{"series": "A radical breaks one of a surface atom's bonds (the etchant: F; the surface: Si(100)-(2×1), with one F on each dimer atom; the site: 1; the bond: to *Si (a back bond); the atom's end groups: F₂; the atom's bonds to the solid: 2; the atom that the radical attacks: the reacting one; the earlier steps: 1 × F₂)", "what_changes": "the reacting element", "about": "These values are gathered from the members' own records, and the series may have further members that aren't given here. A pair of members is compared in the methods that have both. The methods disagree on it if two put it in opposite orders, each by more than any stated margin, and it's otherwise too close to tell if one is within that margin. Signs are counted likewise. A percentage is null where the mean size is within the margin. Agreement between methods doesn't show that they're right.", "quantities": [{"quantity": "the reaction energy, in eV", "methods_and_checks": [{"for": ["C", "Ge"], "about": "Plane-wave PAW DFT on slabs in the DFT code, with no zero-point terms. A learned potential proposed the structures, r²SCAN+rVV10 converged them, and any other method is a single point on those. For five abstractions of H from silanes and germane by H or Br atoms in the gas, whose measured activation energies are 0.03 to 0.22 eV, r²SCAN+rVV10 and HSE06-D3(BJ) gave no barrier, and CCSD(T) on r²SCAN+rVV10's paths was 67% too low, so all missed our mark. The highest step of one atom's removal didn't predict the measured activation energies of eight whole etches of Si and SiO₂, and missed our mark. Three of those, all by halogens or their atoms, had a stage for which no path to a stable product was found, and the other five were off by 0.8 eV on average (about 80%). RPBE has no dispersion term, so can put a state that dispersion binds, as it does a large adsorbed molecule, far too high. The methods' agreement is therefore also counted without it."}, {"for": ["Si"], "about": "Plane-wave PAW DFT on slabs in the DFT code, with no zero-point terms. A learned potential proposed the structures, r²SCAN+rVV10 converged them, and any other method is a single point on those. For five abstractions of H from silanes and germane by H or Br atoms in the gas, whose measured activation energies are 0.03 to 0.22 eV, r²SCAN+rVV10 and HSE06-D3(BJ) gave no barrier, and CCSD(T) on r²SCAN+rVV10's paths was 67% too low, so all missed our mark. The highest step of one atom's removal didn't predict the measured activation energies of eight whole etches of Si and SiO₂, and missed our mark. Three of those, all by halogens or their atoms, had a stage for which no path to a stable product was found, and the other five were off by 0.8 eV on average (about 80%). RPBE has no dispersion term, so can put a state that dispersion binds, as it does a large adsorbed molecule, far too high. The methods' agreement is therefore also counted without it. A value “on a cluster” is a hybrid's on the slab, corrected to the named method on a cluster that is cut from it, and so isn't independent of that hybrid's."}], "members": [{"member": "C", "note": "Its own record lists a doubt. A search for the etchant's first reaction there has a record of its own.", "r²SCAN+rVV10": -2.79, "HSE06-D3(BJ)": -2.7, "rev-vdW-DF2": -2.84, "RPBE": -2.43}, {"member": "Ge", "note": "Its own record lists a doubt. A search for the etchant's first reaction there has a record of its own. One of its states has partly filled levels, and so no true spin state. It's to the lowest product found. The first search's product gives -2.69 eV in r²SCAN+rVV10.", "r²SCAN+rVV10": -3.09, "HSE06-D3(BJ)": -2.84, "rev-vdW-DF2": -3.21, "RPBE": -2.84}, {"member": "Si", "note": "Its own record lists a doubt. A search for the etchant's first reaction there has a record of its own.", "r²SCAN+rVV10": -4.11, "CCSD(T) on a cluster": -3.99, "HSE06-D3(BJ)": -3.86, "rev-vdW-DF2": -4.18, "RPBE": -3.76, "ωB97M-V on a cluster": -3.99}], "agreement": {"margin": 0.03, "all methods but RPBE and CCSD(T) on a cluster and ωB97M-V on a cluster": {"on_each_member's_sign": {"agree": 3, "disagree": 0}, "on_each_pair's_order": {"agree": 3, "disagree": 0}}, "all methods": {"on_each_member's_sign": {"agree": 3, "disagree": 0}, "on_each_pair's_order": {"agree": 3, "disagree": 0}}, "HSE06-D3(BJ) against r²SCAN+rVV10": {"on_each_member's_sign": {"agree": 3, "disagree": 0}, "on_each_pair's_order": {"agree": 3, "disagree": 0}, "mean_difference": 0.197, "mean_absolute_difference_as_percent_of_the_mean_size": 5.9, "mean_absolute_difference_in_changes_between_members_as_percent_of_their_mean_size": 12.1}, "rev-vdW-DF2 against r²SCAN+rVV10": {"on_each_member's_sign": {"agree": 3, "disagree": 0}, "on_each_pair's_order": {"agree": 3, "disagree": 0}, "mean_difference": -0.08, "mean_absolute_difference_as_percent_of_the_mean_size": 2.4, "mean_absolute_difference_in_changes_between_members_as_percent_of_their_mean_size": 5.3}, "RPBE against r²SCAN+rVV10": {"on_each_member's_sign": {"agree": 3, "disagree": 0}, "on_each_pair's_order": {"agree": 3, "disagree": 0}, "mean_difference": 0.32, "mean_absolute_difference_as_percent_of_the_mean_size": 9.6, "mean_absolute_difference_in_changes_between_members_as_percent_of_their_mean_size": 8.3}}}]}